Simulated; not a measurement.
{"formula": "Ba4Pu3MoO12", "space_group": "P-1", "property": "magnetic ordering temperature, exchange couplings and magnons", "method": {"name": "r²SCAN+U (U = 1 eV on Pu and 2.7 eV on Mo) fit to collinear orders' energies, with a classical Monte Carlo", "program": "The DFT code and UppASD 6.0.2", "known_error": "On oxides and fluorides with a U it was mostly too low, and came within a quarter of the measured ordering temperature for 7 of 9 in our first test but only 1 of 11 in a second, where it gave 0.1 to 2 times the measured one, and it was far too high for a ferromagnetic iodide."}, "notes": ["These values belong to the calculated collinear order, which may well not be the real one, and another order would have others.", "The couplings are from the energies of collinear orders, with the relaxed crystal held. 21 runs were made, in cells of up to 80 atoms. The k-meshes have 12 to 16 points.", "The Curie–Weiss temperature is much rougher than an ordering temperature, and can have the wrong sign where couplings compete.", "With a U the couplings and magnons may still be too strong. Classical spins order too low, which can hide that in the temperature.", "An element's sites are numbered as they come in the structure.", "The remaining notes are on the crystal's structure and ground state.", "The gap in r²SCAN+U may be too narrow, but a U on Mo or W can also open a gap in a crystal that is really a metal.", "r²SCAN+U can choose the wrong magnetic order, or give one to a crystal that really has none.", "With a U, an order of the d orbitals can distort a crystal far more than it really does."], "caution": "Some of these results are doubtful; see the notes after them.", "values": {"neel_temperature_K": null}, "structure": {"cell": {"a": 7.478, "b": 7.493, "c": 7.497, "alpha": 108.95, "beta": 110.04, "gamma": 109.35}, "sites": [["Ba", "1a", 0, 0, 0], ["Ba", "1e", 0.5, 0.5, 0], ["Ba", "1f", 0.5, 0, 0.5], ["Ba", "1g", 0, 0.5, 0.5], ["Pu", "1b", 0, 0, 0.5], ["Pu", "1c", 0, 0.5, 0], ["Pu", "1d", 0.5, 0, 0], ["Mo", "1h", 0.5, 0.5, 0.5], ["O", "2i", 0.0014, 0.2438, 0.7618], ["O", "2i", 0.2073, 0.7415, 0.9483], ["O", "2i", 0.2192, 0.2614, 0.4718], ["O", "2i", 0.299, 0.0442, 0.75], ["O", "2i", 0.2987, 0.5394, 0.2698], ["O", "2i", 0.4878, 0.2574, 0.2587]], "relaxed_in": "r²SCAN+U (U = 1 eV on Pu and 2.7 eV on Mo)", "starting_structure": "a calculated one from the Alexandria database"}, "ground_state": {"method": "r²SCAN+U", "program": "dft", "energy_above_hull_meV_per_atom": 37, "magnetic_order": "antiferromagnetic"}, "notes_on_the_results": {"notes": ["Because of the f moments of Pu, none of the figures below is given as a value.", "They are fitted to E = −Σ J e·e over pairs of unit vectors, so a positive J favours parallel spins. There are 16 couplings, out to 6.1 Å, which take in those of longer bonds. Of the couplings, 4 are too small to tell from none, and taken as none. The fit has no separate term for 2 bonds within that reach, the shortest at 6.14 Å, so their couplings are either missing or taken in by others. The fit misses the energies by 0.23 meV per spin, where those energies span 13 meV per spin. With only 7 of the couplings it misses by 0.63, so the others may be standing in for something else, and the results are rough. The spins are Pu2 4.0, Pu1 4.0, Pu3 4.0 and Mo 2.0 μB, by the orders' net moments. Spin–orbit coupling is left out, and the functional describes the f moments of Pu badly, so what follows may be far from the truth.", "The chief couplings in meV, each with the first atom's number of such neighbours and how their spins lie: Pu2–Mo +5.89 (2 at 4.29 Å, parallel); Pu1–Pu3 +1.65 (2 at 4.29 Å, parallel); Pu2–Pu3 −1.59 (2 at 4.33 Å, opposed), −0.29 (2 at 6.11 Å, parallel), −0.40 (2 at 6.12 Å, parallel); Pu1–Mo +1.41 (2 at 4.33 Å, opposed), +0.35 (2 at 6.12 Å, parallel); Pu2–Pu1 +3.56 (2 at 4.35 Å, parallel), −1.91 (2 at 6.10 Å, opposed), +1.62 (2 at 6.10 Å, opposed); Pu3–Mo +1.69 (2 at 4.35 Å, parallel), +0.28 (2 at 6.10 Å, opposed).", "All of one atom's couplings add up to: Pu2 +21.3, Pu1 +8.87, Pu3 +7.93, Mo +12.5 meV. In such a sum each counts as positive where it favours this order. In the model, parallel spins lie 0.18 meV per spin above this order, with the structure held.", "Cooled in UppASD, the model ends in a spiral or canted state, 0.34 meV per spin below this order. That gain is 5.1% of the cooled state's energy. In that state the Pu2–Pu3 pairs at 4.33 Å that are opposed in this order have a mean cosine of −0.04, and the Pu2–Pu1 pairs at 6.10 Å that are opposed in this order have a mean cosine of +0.01. The gain is under twice what the fit misses its own energies by, so it doesn't show which state is really lower.", "In a classical Monte Carlo (UppASD) the cooled state orders at 27 K, against 60 K in mean field. That state isn't the collinear order that was calculated. The Curie–Weiss temperature is +36 K for these classical spins.", "The fit has strong couplings of opposite signs at about 6.1 Å. They may stand in for a longer bond that it lacks, in which case its ordering temperature and magnons may be far off.", "With the same couplings, quantum spins that all had one S would have mean-field and Curie–Weiss temperatures (S + 1)/S times as large as these classical ones. But the model's moments differ in size, and if the real spins do too, no such factor holds.", "The remaining notes are on the crystal's structure and ground state.", "The crystal's relaxation began in space group Im-3m with 20 atoms in the primitive cell, and didn't keep that symmetry.", "The ground state's moments on plutonium are the spins alone, without the orbital moments that spin–orbit coupling brings. The real moments on plutonium, and their order, may be quite different, or they may vanish."]}, "run_times": {"this_property": ["r²SCAN+U single point, 20 runs (spin-polarised): from 72 s (40 atoms, 16 k-points) to 52 min (80 atoms, 12 k-points) on 16 vCPUs, summing to 5.1 h.", "r²SCAN+U single point (80 atoms, 12 k-points, spin-polarised): 13 min on 32 vCPUs (Intel Xeon).", "UppASD, classical Heisenberg Monte Carlo temperature scan with the model's ground state (8 spins and 48 couplings per cell, supercells of some thousands of spins): 23 s on 16 vCPUs (AMD EPYC).", "Together these used 89 vCPU-hours."]}}